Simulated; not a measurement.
{"formula": "Rb2NbPdS4", "space_group": "Fddd", "property": "relaxed structure and formation energy", "method": {"name": "r²SCAN+rVV10", "program": "dft"}, "notes": ["A learned potential took the relaxation's first steps, and DFT finished it. No distortion of lower symmetry was looked for, except any that an order of spins or orbitals brings, so the crystal may be unstable against one.", "The hull is built from a list of measured and predicted phases of these elements, in the same method. Most of those were relaxed by a learned potential and then loosely by DFT, which in a few left the potential's cell as it was.", "In our tests the cohesive energies of 22 transition metals missed by 0.4 eV per atom on average, and a compound carries its elements' errors in proportion.", "Our list of phases has no other structure of this formula, so none was compared.", "r²SCAN+rVV10 can choose the wrong magnetic order, or give one to a crystal that really has none."], "caution": "Some of these results are doubtful; see the notes after them.", "values": {"formation_energy_eV_per_atom": -1.151, "energy_above_hull_meV_per_atom": 85, "cohesive_energy_eV_per_atom": 4.3, "band_gap_eV": 0.16, "gap_is_direct": false, "least_direct_gap_eV": 0.34, "density_g_per_cm3": 3.79, "volume_Å3_per_atom": 27.29, "magnetic_order": "antiferromagnetic", "kind_of_order_is_decided_in_this_method": true, "net_moment_μB_per_formula_unit": 0.0, "dimensions_of_bonding": 3, "is_polar": false, "nearest_neighbours_Å": {"Nb–S": 2.31, "Pd–S": 2.4, "Rb–S": 3.41}, "neighbours": {"Rb": "8 S at 3.41 to 3.59 Å", "Pd": "4 S at 2.40 Å and 2 Nb at 2.87 Å [PdS₄ tetrahedron, angles 102 to 118°]", "Nb": "4 S at 2.31 Å and 2 Pd at 2.87 Å [NbS₄ tetrahedron, angles 105 to 116°]", "S": "1 Nb at 2.31 Å, 1 Pd at 2.40 Å (Nb–S–Pd 75°) and 4 Rb at 3.41 to 3.59 Å"}, "shortest_distances_of_other_pairs_Å": {"Rb–Pd": 3.94}, "lowest_mixture_of_other_formulas": [{"formula": "Rb2Pd3S4", "space_group": "Fddd", "share_of_atoms": 0.375, "formation_energy_eV_per_atom": -0.852, "structure_is_from": "the Materials Project"}, {"formula": "Rb3NbS4", "space_group": "Pnma", "share_of_atoms": 0.333, "formation_energy_eV_per_atom": -1.472, "structure_is_from": "the Materials Project"}, {"formula": "RbNb2S4", "space_group": "Pbcm", "share_of_atoms": 0.292, "formation_energy_eV_per_atom": -1.457, "structure_is_by_analogy": true}], "energy_above_that_mixture_meV_per_atom": 85}, "structure": {"origin_choice": 2, "cell": {"a": 5.738, "b": 13.616, "c": 22.353}, "sites": [["Rb", "16g", 0.125, 0.125, 0.3014], ["Pd", "8a", 0.125, 0.125, 0.125], ["Nb", "8b", 0.125, 0.125, 0.625], ["S", "32h", 0.1112, 0.2718, 0.82]], "relaxed_in": "r²SCAN+rVV10", "before_relaxation": {"source": "a calculated one from the Alexandria database", "space_group": "Fddd", "origin_choice": 2, "cell": {"a": 5.806, "b": 14.054, "c": 22.945}, "sites": [["Rb", "16g", 0.125, 0.125, 0.3017], ["Pd", "8a", 0.125, 0.125, 0.125], ["Nb", "8b", 0.125, 0.125, 0.625], ["S", "32h", 0.1103, 0.2753, 0.8205]]}}, "notes_on_the_results": {"notes": ["Through its 4 S, Pd shares edges with 2 Nb. Through its 4 S, Nb shares edges with 2 Pd. That count leaves out Rb.", "The formation energy is relative to bcc Rb, fcc Pd (ferromagnetic in r²SCAN+rVV10, unlike the real metal; the moments lower that metal by about 10 meV per Pd atom), bcc Nb and orthorhombic S₈.", "The band gap is indirect, from a point near k = (0.43, 1, 0) to the zone-boundary point k = (0, 0, 1). The least direct gap lies at the zone-boundary point k = (0, 0, 1). Here k is in the reciprocal axes of the conventional cell.", "Calculated moments can open a gap as narrow as this crystal's in one that is really a metal, as r²SCAN's do in TaSe₂, though a real gap may also be wider."], "on_the_method": {"known_error": "On compounds with a large volume per atom in our tests, it missed measured formation enthalpies by 0.06 eV per atom and volumes by 1.7% on average. Its competing phases and elements may have used any of our builds. Put on one zero, their energies agreed within 0.13 meV per atom in nine of ten, but about one magnetic run in fifty ended in another state."}}, "run_times": {"relaxation_and_ground_state": ["The learned potential PET-MAD, first guess at the structure, which DFT may not use (16 atoms): 11 s on 4 vCPUs (AMD EPYC).", "r²SCAN+rVV10 single point, 2 runs (16 atoms): 14 s (80 k-points, light settings) and 32 s (20 k-points, spin-polarised) on 4 vCPUs (Intel Xeon).", "r²SCAN+rVV10 single point, 9 runs (spin-polarised): from 8 s (16 atoms, 80 k-points, light settings) to 48 s (32 atoms, 48 k-points, light settings) on 16 vCPUs, summing to 3.4 min.", "r²SCAN+rVV10 relaxation, 2 runs (16 atoms, 120 k-points, spin-polarised, 6 steps): 43 to 46 s each on 16 vCPUs (Intel Xeon).", "r²SCAN+rVV10 single point with band energies, 2 runs (16 atoms, 120 k-points, spin-polarised): 88 s (bands at 10 k-points) and 2.5 min (bands at 74 k-points) on 16 vCPUs (Intel Xeon).", "Together these used 2.4 vCPU-hours."]}}